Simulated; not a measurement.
{"formula": "Ba2Si3O8", "space_group": "P2_1", "property": "point defect", "of": {"defect": "N on O's site", "site": ["O", "2a", 0.4986, 0.3592, 0.7136]}, "method": {"name": "r²SCAN supercell at one k-point, searched from several starting structures in PBEsol, relaxed in VASP, given its energies by single points in our DFT code, corrected for its size, and set against HSE06's band edges, with VASP's changes of energy in a larger supercell of 208 atoms", "program": "VASP 6.6.1 for the supercells' structures, with our DFT code for their energies, our DFT code for the band edges and the permittivity, and pydefect 0.10.1 for the correction", "known_error": "Twenty-four acceptors' levels were 0.26 eV from measured ones on average, and mostly too deep; formation energies were 0.5 eV off for Schottky and Frenkel pairs, nearly all in halides, and a like calculation of neutral oxygen vacancies was 0.8 eV off; those tests had no larger supercell, with which 21 acceptors' error fell from 0.22 to 0.16 eV. All those tests but the oxygen vacancies' had VASP's energies for the supercells, and not our DFT code's. The cells weren't relaxed again in our DFT code, which would usually change the energies only slightly. A capture's relaxation and emission peak are more sensitive to that."}, "notes": ["The remaining notes are on the crystal's structure and ground state.", "The gap in r²SCAN is typically 20 to 30% too narrow, by our tests."], "caution": "Some of these results are doubtful; see the notes after them.", "structure": {"cell": {"a": 12.47, "b": 4.693, "c": 13.992, "beta": 93.49}, "sites": [["Ba", "2a", 0.0819, 0, 0.1107], ["Ba", "2a", 0.083, 0.9547, 0.6112], ["Ba", "2a", 0.356, 0.4678, 0.5308], ["Ba", "2a", 0.3568, 0.4554, 0.0329], ["Si", "2a", 0.1498, 0.0221, 0.3886], ["Si", "2a", 0.1506, 0.9311, 0.8884], ["Si", "2a", 0.2236, 0.4323, 0.7752], ["Si", "2a", 0.224, 0.5289, 0.2758], ["Si", "2a", 0.4715, 0.5256, 0.812], ["Si", "2a", 0.475, 0.5268, 0.3123], ["O", "2a", 0.0293, 0.9531, 0.4153], ["O", "2a", 0.0309, 0.0097, 0.9152], ["O", "2a", 0.1409, 0.6031, 0.8424], ["O", "2a", 0.1469, 0.356, 0.3475], ["O", "2a", 0.184, 0.8576, 0.2898], ["O", "2a", 0.1898, 0.1003, 0.7923], ["O", "2a", 0.213, 0.4494, 0.1659], ["O", "2a", 0.2135, 0.499, 0.6644], ["O", "2a", 0.2352, 0.9539, 0.9787], ["O", "2a", 0.2347, 0.9815, 0.4778], ["O", "2a", 0.3428, 0.49, 0.8272], ["O", "2a", 0.3457, 0.4971, 0.3253], ["O", "2a", 0.4649, 0.9468, 0.5886], ["O", "2a", 0.4657, 0.9443, 0.0901], ["O", "2a", 0.4962, 0.8587, 0.7855], ["O", "2a", 0.4986, 0.3592, 0.7136]], "relaxed_in": "r²SCAN", "starting_structure": "a calculated one from the Materials Project"}, "values": {"host_band_gap_eV": 6.28, "stable_charges": [1, 0, -1], "transition_levels": [{"charges": "+1/0", "above_valence_band_eV": 0.07, "below_conduction_band_eV": 6.21}, {"charges": "0/-1", "above_valence_band_eV": 2.16, "below_conduction_band_eV": 4.12}], "formation_energy_with_fermi_level_at_valence_band_top_eV": {"+1": 2.64, "0": 2.71, "-1": 4.88}, "formation_energy_with_fermi_level_in_mid_gap_eV": 1.73, "growth_for_these_energies": {"favours_the_defect": "most", "chemical_potentials_from_elements_at_0_K_eV": {"N": -1.03, "O": -3.6}, "in_equilibrium_with": ["N₂ gas at 1000 K and 1 bar", "solid BaSiO₃ from the Materials Project", "solid Ba₃Si₆O₁₂N₂ from the Materials Project"]}, "unpaired_electrons": {"+1": 0, "0": 1, "-1": 0}, "capture_of_a_carrier": {"charge_before": 0, "captures": "electron", "zero_phonon_line_eV": 4.12, "relaxation_energy_eV": 1.36, "mean_phonon_energy_meV": 86, "huang_rhys_factor": null, "classical_barrier_to_nonradiative_capture_eV": null, "emission_peak_if_radiative_eV": 2.77, "emission_width_at_300_K_eV": 0.83}}, "ground_state": {"method": "r²SCAN", "program": "our DFT code", "energy_above_hull_meV_per_atom": 0, "magnetic_order": "none"}, "notes_on_the_results": {"notes": ["Charges from +1 to −1 were calculated, in a supercell of 104 atoms whose images lie 9.4 Å apart. There, at one mean-value k-point, away from Γ, VASP relaxed 47 defect structures with PBEsol, and then, with r²SCAN, the best at each charge that the defect held. A relaxation stops, often at its first step in the second functional, once it is predicted to gain under 4 meV more in the first or 8 meV in the second, and that gain is counted. One that runs out of steps may have up to 50 meV left. The size correction (after Kumagai and Oba) uses a static permittivity of 6.8 to 10.0 by axis. Each of three sites of O had its own search through the charges. The numbers here are for the site O16, on which the defect costs least in r²SCAN, to within 0.05 eV, at a charge of 0. Of the 16 sites that O has, only three were calculated.", "Aligned by the mean electrostatic potential, HSE06's valence-band top lies 0.80 eV below r²SCAN's, and its conduction-band bottom 0.31 eV above r²SCAN's, whose gap is 5.17 eV with the supercell's settings. Unless it is said below, a deep level stays put while those edges move, so its depth changes by that edge's shift.", "The formation energies and levels are from single points in our DFT code with r²SCAN, at the same k-point, on the structures that VASP relaxed: the perfect cell's and the defect's at charges of +1, 0 and −1. The elements' energies are our DFT code's too, as the chemical potentials are. The structures, the spins, the orbitals that decide which states count, the changes in the larger supercell and the relaxation that follows a capture are VASP's. So are r²SCAN's own gap and band edges above, and the energy by which the perfect crystal traps a carrier, which therefore compares only roughly with the energies here. Any other structure's energy is VASP's, plus the two codes' difference at the nearest of those charges.", "With r²SCAN, VASP also relaxed the states that are stable or nearly so in a larger supercell, of 208 atoms whose images lie 15.6 Å apart, and corrected them likewise. That changed their energies by −0.02 eV at +1, −0.01 eV at 0 and −0.01 eV at −1. The results include those changes, while the structures, the relaxation that follows a capture and any other state's energy are the first cell's. Counting from the valence-band top, the first cell alone gave (+1/0) at 0.07 eV; (0/−1) at 2.16 eV.", "At a charge of −1, it has 2 Si at 1.64 Å, where O had 2 Si at 1.64 Å. At a charge of 0, with one unpaired electron and 75% of the atoms' spin on one N, it has 2 Si at 1.72 Å, where O had 2 Si at 1.64 Å. At a charge of +1, it has 2 Si at 1.70 Å, where O had 2 Si at 1.64 Å.", "At a charge of 0 the defect can capture an electron from the conduction-band bottom, which frees 4.12 eV. The atoms then move, by 3.1 amu^½ Å in mass-weighted distance, and give 1.36 eV to phonons, so the emission peaks at 2.77 eV. Of that relaxation, 0.41 eV is the correction for the cell's size, mostly for the ions' polarisation beyond it. The motion and its forces are only those within the cell. By the forces that set off that motion, the phonons' mean energy is 86 meV. That makes the band 0.80 eV wide at half its height in the cold, and 0.83 eV at 300 K. The classical barrier to capture and the Huang–Rhys factor are too sensitive to the small forces that were left on the initial structure to be given. Any error in HSE06's gap passes into these energies. Stiff modes rule the phonons' mean energy, so a Huang–Rhys factor made from it would be a lower bound. In our tests in GaN, this method's emission peaks were 0.15 to 0.9 eV too low.", "The levels on the other sites are only for information, and are from r²SCAN's energies in the first supercell, counted from HSE06's valence-band top. On O4 it costs 0.06 eV more in mid-gap, and has (+1/0) at 0.58 eV; (0/−1) at 2.23 eV. On O9 it costs 1.12 eV more in mid-gap, and has (+3/0) at 1.49 eV; (0/−1) at 3.29 eV, though that isn't settled. On O9 the levels aren't settled, since at a charge of +3 a run didn't finish or didn't settle. So a lower state on another site may have been missed.", "N₂ and O₂ are taken as no richer than at 1000 K and 1 bar, and all else is at 0 K. With the Fermi level less than 1.41 eV below the conduction-band bottom its energy is below zero, so it would form until it had pushed the Fermi level back.", "The level (+1/0) lies inside r²SCAN's own valence band, and would leave the gap if it moved with that edge to HSE06's. The level (+1/0) lies so near the valence-band top that the charge +1 may not be stable. By this method, the last hole at a charge of +1 is bound hardly more deeply, if at all, than one that traps itself in the perfect crystal, which gains 1.18 eV with its self-interaction avoided. So it may belong or pass to the host, and that charge may not be stable. Only the nearest neighbours are listed, so longer bonds may be left out. An element's sites are numbered in the order in which the structure lists them. HSE06 often makes so wide a gap too narrow, by a few tenths of an eV or, in the widest, by over 2 eV, so levels may lie further from one edge or both than is given, and one just inside the true gap may be missed. The edges' error also passes into the formation energies of charged states, and of those with a shallow or localised carrier."]}, "run_times": {"this_property": ["Our DFT code, r²SCAN single point (52 atoms, 12 k-points): 16 s on 16 vCPUs (AMD EPYC).", "Our DFT code, r²SCAN single point, 4 runs (104 atoms, 1 k-point): from 33 s to 84 s (spin-polarised) on 4 vCPUs (Intel Xeon), summing to 3.4 min.", "Our DFT code, HSE06 single point with band energies (52 atoms, 6 k-points, bands at 6 k-points): 6.8 min on 32 vCPUs (AMD EPYC).", "Our DFT code, r²SCAN single point with band energies (52 atoms, 30 k-points, bands at 4 k-points): 24 s on 16 vCPUs (AMD EPYC).", "Our DFT code, r²SCAN DFPT Γ-point phonons, permittivity and Born charges with their ground state (52 atoms, 12 k-points, further k-points of its own for the field's response): 7.2 min on 16 vCPUs (AMD EPYC).", "pydefect, finite-size charge corrections, 48 runs: 2 to 5 s each on 4 vCPUs, summing to 2.2 min.", "Its runs, timed or not, include those on the perfect crystal, and any on an element, but not those behind its hull of competing phases."]}}